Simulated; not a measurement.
{"formula": "CaV4O10", "space_group": "Pmm2", "property": "orbital make-up of the electronic states", "method": {"name": "r²SCAN+U (U = 1 eV on V), with Löwdin's projections of the states", "program": "our DFT code", "known_error": "In our tests on eleven compounds of Cr to Ni, VASP's U, which acts on other orbitals than our DFT code's, gave the d states 1 to 9 points more of the valence edge, in one made the lowest empty state another band's, and moved the d states' centre up by up to 0.4 eV and the anion's p down by up to 0.6 in the five where those were compared, while another choice of orbitals often changes a share by 10 to 60% of itself."}, "notes": ["Our DFT code projects the states on free atoms' orbitals, made orthogonal by Löwdin's method, and our own script averages over energy, so counts and shares are approximate.", "A shell's centre is the mean energy of the middle 80% of its filled states, over all its element's atoms, and its marks are the means around their 10% and 90% points. Its count includes its share of the bonds, so a formally empty shell has one too.", "What a shell has below the lowest energy that is counted, as in the 2s bands of N, O and F, is left out, so its count can be short.", "Energies are from the valence-band top, and states are counted down to −12 eV. A shell may have gaps between its marks, so its centre is a mean and needn't be a level. Weight in a distant band can pull a mark far out, and the centre too.", "The U lowers the filled states of the shell that it acts on and raises the empty ones, so these figures depend on its size.", "The shares of the highest filled and the lowest empty state are means over any states that are degenerate with them. Those within 0.3 eV can differ, since a flatter band nearby can outweigh that state.", "The rest of the states lies in shells that aren't named, such as most elements' outer s, or in no orbital, as between the atoms. Most metals' empty p shells aren't projected on, so their neighbours' counts and shares take in part of that weight.", "The empty d shell of Ca is projected on for the shares, and not for the counts.", "The d shell of Ca is wide enough to take in part of the neighbours' states, so its weight in the filled states can be too high.", "The remaining notes are on the crystal's structure and ground state.", "r²SCAN+U can choose the wrong magnetic order, or give one to a crystal that really has none.", "A U can give moments to a compound with one d electron that really has none, as it does the metal SrVO₃, and VO₂, whose ions really pair.", "With a U, an order of the d orbitals can distort a crystal far more than it really does."], "caution": "The crystal's structure or ground state is in some doubt; see the notes after the results.", "structure": {"cell": {"a": 3.578, "b": 11.288, "c": 4.811}, "sites": [["Ca", "1a", 0, 0, 0], ["V", "2g", 0, 0.3491, 0.2209], ["V", "2h", 0.5, 0.1553, 0.4619], ["O", "1b", 0, 0.5, 0.3258], ["O", "1c", 0.5, 0, 0.31], ["O", "2g", 0, 0.1768, 0.3202], ["O", "2g", 0, 0.35, 0.8939], ["O", "2h", 0.5, 0.1276, 0.798], ["O", "2h", 0.5, 0.3217, 0.3333]], "relaxed_in": "r²SCAN+U (U = 1 eV on V)", "starting_structure": "a calculated one from the Alexandria database"}, "values": {"filled_shells": {"V 3d": {"electrons_per_atom": 2.9, "centre_eV": -4.58, "lower_mark_eV": -6.3, "upper_mark_eV": -1.0}, "O 2p": {"electrons_per_atom": 4.8, "centre_eV": -4.17, "lower_mark_eV": -6.1, "upper_mark_eV": -2.6}}, "shares_within_0.3_eV_of_the_valence_band_top_percent": {"V 3d": 74, "O 2p": 24, "Ca 3d": 1, "the rest": 2}, "shares_within_0.3_eV_of_the_conduction_band_bottom_percent": {"V 3d": 90, "O 2p": 9, "the rest": 1}, "shares_of_the_highest_filled_state_percent": {"V 3d": 71, "O 2p": 26, "Ca 3d": 1, "the rest": 1}, "shares_of_the_lowest_empty_state_percent": {"V 3d": 93, "O 2p": 6}}, "ground_state": {"method": "r²SCAN+U", "program": "our DFT code", "energy_above_hull_meV_per_atom": 39, "magnetic_order": "antiferromagnetic"}, "notes_on_the_results": {"notes": ["The remaining notes are on the crystal's structure and ground state.", "The crystal's relaxation began in space group Amm2 with 15 atoms in the primitive cell, and didn't keep that symmetry.", "Learned potentials relaxed some other structures of this formula and put them higher, and DFT didn't calculate them, so one may still be lower.", "The electrons with a U may settle in several states, and this is the lowest that a search found in this cell."]}, "run_times": {"this_property": ["Our DFT code, r²SCAN+U single point with density of states, 2 runs (30 atoms, 75 k-points, 500-point k-mesh for the density of states, spin-polarised): 5.9 to 6.8 min each on 16 vCPUs (AMD EPYC).", "Of these, the runs added for the analysis of the shells (methods run: r²SCAN+U) used 94 vCPU-minutes.", "Of these, the runs added for the analysis of the band edges (methods run: r²SCAN+U) used 1.8 vCPU-hours.", "A calculation may also rest on runs that weren't added for it."]}}